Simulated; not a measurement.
{"formula": "CaAu10Sn", "space_group": "Pmmm", "property": "relaxed structure and formation energy", "method": {"name": "r²SCAN", "program": "dft", "known_error": "On alloys and other crystals with few anions or none in our tests, it missed measured formation enthalpies by 0.05 eV per atom and volumes by 1.5% on average. Its competing phases and elements may have used any of our builds. Put on one zero, their energies agreed within 0.13 meV per atom in nine of ten, but about one magnetic run in fifty ended in another state."}, "notes": ["A learned potential took the relaxation's first steps, and DFT finished it. No distortion of lower symmetry was looked for, except any that an order of spins or orbitals brings, so the crystal may be unstable against one.", "The values with spin–orbit coupling rest on a further run, with no atom moved. All the others leave it out.", "The hull is built from a list of measured and predicted phases of these elements, in the same method. Most of those were relaxed by a learned potential and then loosely by DFT, which in a few left the potential's cell as it was.", "In our tests the cohesive energies of 22 transition metals missed by 0.4 eV per atom on average, and a compound carries its elements' errors in proportion.", "The states at the Fermi level are averaged over about 0.1 eV.", "A label such as Au1 counts that element's sites, in the structure's order.", "The formation energy is relative to fcc Ca, fcc Au and grey Sn.", "Our list of phases has no other structure of this formula, so none was compared.", "r²SCAN puts grey tin, the reference for Sn, about 0.1 eV per atom too far below white tin, the metal (against the real difference in Mehl et al., arXiv:2010.07168). So a metal's formation energy can be about 0.1 eV too high for each Sn atom, as our fit to measured intermetallics also finds, with a wide scatter. That changes its energy above the hull only where elemental Sn is a competing phase."], "structure": {"cell": {"a": 4.656, "b": 5.589, "c": 9.522}, "sites": [["Ca", "1a", 0, 0, 0], ["Au", "1d", 0.5, 0, 0.5], ["Au", "1f", 0.5, 0.5, 0], ["Au", "2q", 0, 0, 0.3358], ["Au", "2r", 0, 0.5, 0.1735], ["Au", "4v", 0.5, 0.2453, 0.2444], ["Sn", "1g", 0, 0.5, 0.5]], "relaxed_in": "r²SCAN", "before_relaxation": {"source": "a calculated one from the Alexandria database", "space_group": "Pmmm", "cell": {"a": 4.682, "b": 5.622, "c": 9.702}, "sites": [["Ca", "1a", 0, 0, 0], ["Au", "1d", 0.5, 0, 0.5], ["Au", "1f", 0.5, 0.5, 0], ["Au", "2q", 0, 0, 0.3366], ["Au", "2r", 0, 0.5, 0.1694], ["Au", "4v", 0.5, 0.2469, 0.246], ["Sn", "1g", 0, 0.5, 0.5]]}}, "values": {"formation_energy_eV_per_atom": -0.172, "energy_above_hull_meV_per_atom": 76, "cohesive_energy_eV_per_atom": 3.47, "band_gap_eV": 0.0, "states_at_fermi_level_per_eV_per_atom": 0.38, "unenhanced_sommerfeld_coefficient_mJ_per_K2_per_mol_of_atoms": 0.88, "density_g_per_cm3": 14.26, "volume_Å3_per_atom": 20.65, "magnetic_order": "none", "formation_energy_with_spin_orbit_eV_per_atom": -0.176, "band_gap_with_spin_orbit_eV": 0.0, "states_at_fermi_level_with_spin_orbit_per_eV_per_atom": 0.4, "dimensions_of_bonding": 3, "is_polar": false, "nearest_neighbours_Å": {"Au–Au": 2.73, "Au–Sn": 3.11, "Ca–Au": 3.2}, "neighbours": {"Ca": "18 Au at 3.20 to 3.64 Å", "Au1": "8 Au (4 at 2.79 and 4 at 2.80 Å) and 4 Sn at 3.64 Å", "Au2": "8 Au (4 at 2.73 and 4 at 2.85 Å) and 4 Ca at 3.64 Å [distorted icosahedron]", "Au3": "9 Au at 2.80 to 3.19 Å, 1 Ca at 3.20 Å and 2 Sn at 3.20 Å", "Au4": "9 Au at 2.81 to 3.30 Å, 1 Sn at 3.11 Å and 2 Ca at 3.25 Å", "Au5": "8 Au at 2.73 to 2.85 Å and 2 Ca at 3.57 Å", "Sn": "18 Au (6 at 3.11 to 3.20 and 12 at 3.64 to 3.66 Å)"}, "lowest_mixture_of_other_formulas": [{"formula": "CaAu6", "space_group": "C2/c", "share_of_atoms": 0.583, "formation_energy_eV_per_atom": -0.388, "structure_is_from": "OQMD"}, {"formula": "Au", "share_of_atoms": 0.25}, {"formula": "AuSn", "space_group": "P6_3/mmc", "share_of_atoms": 0.167, "formation_energy_eV_per_atom": -0.13, "structure_is_from": "the Materials Project"}], "energy_above_that_mixture_meV_per_atom": 76}, "notes_on_the_results": {"notes": ["No lower state came from starting with parallel spins."]}, "run_times": {"relaxation_and_ground_state": ["The learned potential PET-MAD, first guess at the structure, which DFT may not use (12 atoms): 11 s on 4 vCPUs (Intel Xeon).", "r²SCAN single point, 4 runs (12 atoms): from 17 s (144 k-points, light settings) to 37 s (144 k-points, spin-polarised, light settings) on 4 vCPUs (Intel Xeon), summing to 1.7 min.", "r²SCAN single point (12 atoms, 378 k-points): 11 s on 16 vCPUs (Intel Xeon).", "r²SCAN relaxation (12 atoms, 150 k-points, 6 steps): 11 s on 16 vCPUs (Intel Xeon).", "r²SCAN single point with band energies (12 atoms, 180 k-points, bands at 170 k-points): 39 s on 16 vCPUs (Intel Xeon).", "r²SCAN single point with density of states (12 atoms, 96 k-points, 768-point k-mesh for the density of states): 8 s on 16 vCPUs (Intel Xeon).", "r²SCAN+SOC single point with density of states (12 atoms, 96 k-points, 768-point k-mesh for the density of states): 50 s on 16 vCPUs (Intel Xeon).", "Together these used 39 vCPU-minutes."]}}